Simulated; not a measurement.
{"formula": "Y12SnSi4S28", "space_group": "P1", "property": "Mössbauer parameters", "of": {"nucleus": "119Sn"}, "method": {"name": "r²SCAN", "program": "dft", "known_error": "In our tests its isomer shifts missed 27 measured ones by 0.12 mm/s on average, and its splittings were typically a quarter off, and too large for tin(II)."}, "notes": ["The parameters are for atoms at rest. Velocities are for the γ ray of 23.87 keV. The splitting has the sign of eQVzz, for the excited level's tabulated quadrupole moment Q of −132 mb (Stone, IAEA, INDC(NDS)-0833, 2021).", "The isomer shift is against CaSnO₃ or SnO₂, from the density at the nucleus by a straight line that is fitted to the measured shifts of 27 sites. How well it ranks similar crystals hasn't been tested.", "Spin–orbit coupling is left out, which can move the gradients at and beside Sn. In our tests it moved some heavy elements' by next to nothing, and Bi's in Bi₂Se₃ by over half.", "The remaining notes are on the crystal's structure and ground state.", "The gap in r²SCAN is typically 20 to 30% too narrow, by our tests."], "values": {"sites": {"Sn": {"isomer_shift_mm_per_s": 1.05, "quadrupole_splitting_mm_per_s": -0.15, "Vzz_1e21_V_per_m2": 1.76, "asymmetry": 0.39, "Vzz_axis": "at 68° to its shortest bond (to S)"}}}, "structure": {"cell": {"a": 9.852, "b": 11.456, "c": 11.383, "alpha": 120.12, "beta": 115.61, "gamma": 90.01}, "sites": [["Y", "1a", 0, 0, 0], ["Y", "1a", -0.0003, 0.5346, 0.02], ["Y", "1a", 0.0909, 0.821, 0.5885], ["Y", "1a", 0.1038, 0.3024, 0.6087], ["Y", "1a", 0.2135, 0.9355, 0.3634], ["Y", "1a", 0.2386, 0.4638, 0.3782], ["Y", "1a", 0.5014, 0.0505, 0.1004], ["Y", "1a", 0.5195, 0.5811, 0.112], ["Y", "1a", 0.6417, 0.211, 0.8691], ["Y", "1a", 0.6484, 0.6973, 0.8915], ["Y", "1a", 0.7305, 0.5067, 0.4656], ["Y", "1a", 0.7418, 0.9831, 0.457], ["Sn", "1a", 0.8707, 0.2287, 0.2383], ["Si", "1a", 0.2014, 0.7518, 0.8961], ["Si", "1a", 0.2056, 0.2632, 0.9161], ["Si", "1a", 0.536, 0.3427, 0.5693], ["Si", "1a", 0.5367, 0.8466, 0.5737], ["S", "1a", 0.0199, 0.4698, 0.4844], ["S", "1a", 0.0354, 0.0056, 0.503], ["S", "1a", 0.1233, 0.1594, 0.3305], ["S", "1a", 0.1251, 0.6667, 0.336], ["S", "1a", 0.2014, 0.5718, 0.9019], ["S", "1a", 0.2044, 0.0759, 0.9092], ["S", "1a", 0.2805, 0.9379, 0.1245], ["S", "1a", 0.2931, 0.453, 0.1408], ["S", "1a", 0.3388, 0.7831, 0.807], ["S", "1a", 0.3552, 0.2986, 0.8387], ["S", "1a", 0.3914, 0.4565, 0.6531], ["S", "1a", 0.3963, 0.9648, 0.6596], ["S", "1a", 0.451, 0.8047, 0.3459], ["S", "1a", 0.4511, 0.3054, 0.3426], ["S", "1a", 0.5314, 0.1546, 0.56], ["S", "1a", 0.5417, 0.6672, 0.5834], ["S", "1a", 0.6071, 0.8225, 0.1408], ["S", "1a", 0.6246, 0.3, 0.1414], ["S", "1a", 0.7096, 0.4898, 0.9823], ["S", "1a", 0.7093, 0.9869, 0.9843], ["S", "1a", 0.7628, 0.4869, 0.7103], ["S", "1a", 0.7643, 0.9914, 0.7161], ["S", "1a", 0.7739, 0.6973, 0.3974], ["S", "1a", 0.7754, 0.1937, 0.3983], ["S", "1a", 0.9631, 0.787, 0.0718], ["S", "1a", 0.9673, 0.2744, 0.0883], ["S", "1a", 0.9775, 0.2671, 0.7765], ["S", "1a", 0.9766, 0.7544, 0.7484]], "relaxed_in": "r²SCAN", "starting_structure": "a guess, made by putting other elements into another crystal's structure, and relaxing or resizing it with learned potentials"}, "ground_state": {"method": "r²SCAN", "program": "dft", "energy_above_hull_meV_per_atom": 5, "magnetic_order": "none"}, "notes_on_the_results": {"notes": ["By Löwdin's projections, Sn's valence shell holds 1.10 s and 2.04 p electrons, of which the p orbital along the axis of Vzz holds 0.67 electrons, and the two across it 0.69 each on average. These counts move charge from anions to cations, so they compare only between sites with like neighbours, and to about 0.03 electron. In our tests an imbalance of under 0.2 electron followed the gradient poorly. In a few test crystals an s electron was worth about +3.6 mm/s of shift, and a p electron −0.4."]}, "run_times": {"this_property": ["r²SCAN single point with electric field gradients (45 atoms, 48 k-points): 43 s on 16 vCPUs (AMD EPYC).", "r²SCAN single point (45 atoms, 48 k-points): 52 s on 16 vCPUs (AMD EPYC).", "Together these used 25 vCPU-minutes."]}}